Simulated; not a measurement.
{"series": "Cu in place of Zn at the dislocations of ZnTe", "what_changes": "the dislocation", "about": "These values are gathered from the members' own records, and the series may have further members that aren't given here. A pair of members is compared in the methods that have both. The methods disagree on it if two put it in opposite orders, each by more than any stated margin, and it's otherwise too close to tell if one is within that margin. Signs are counted likewise. A percentage is null where the mean size is within the margin. Agreement between methods doesn't show that they're right.", "quantities": [{"quantity": "the binding energy at the best place found, with the Fermi level at mid-gap unless a note says otherwise, in eV (positive for attraction)", "methods_and_checks": ["Plane-wave PAW DFT, on periodic arrays of dislocations 1 to 4 nm apart. r²SCAN relaxed the structures, and the other methods are single points. This kind of calculation missed its small check against measurements. In Si, r²SCAN binds neutral O 44% and neutral B 90% more strongly than measured, and neutral Au 53% more weakly, though measurements average over sites. A weaker check of sites, mostly against images of nitride alloys, passed with 9 of 10: in eight cases in GaN, AlN and diamond (four from one experiment) r²SCAN puts the solute on the observed side of the core, as its size alone would, and in GaN it picks the dislocation that gathers more Al, but not the one that gathers more Mg. Binding energies in other hosts, and the charge levels, are unchecked."], "members": [{"member": "30° Shockley partial (Te core)", "note": "Its charge is −1 at the core and −1 in the perfect crystal. Its record lists doubts."}, {"member": "30° Shockley partial (Zn core)", "note": "Its charge is −1 at the core and −1 in the perfect crystal. Its record lists doubts."}, {"member": "perfect screw dislocation (glide set)", "note": "Its charge is −1 at the core and −1 in the perfect crystal.", "r²SCAN": 0.14, "HSE06": 0.16, "dielectric-dependent r²SCAN hybrid": 0.16}]}]}